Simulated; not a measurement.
{"formula": "Ag14InGa", "space_group": "Amm2", "property": "Bader charges", "method": {"name": "r²SCAN, with Bader's analysis of the density", "program": "our DFT code", "known_error": "In our tests on over 100 crystals, our DFT code's and VASP's mean charges of an element differed by 0.01 e in the median, and by about 0.3 e at most, in perchlorates, where our DFT code's match a calculation with all the electrons."}, "notes": ["Sites are numbered by element in the order of the structure's list, and are given only where an element's atoms differ by 0.05 e or more.", "A Bader charge is not an oxidation state: in a salt it's usually smaller, and in an alloy it also counts how the atoms share the space.", "Our own script averages the atoms' charges, and gives any maximum of the density on a bond between two like atoms of a non-metal or metalloid to those atoms.", "Electrons between the atoms, as in an electride, count as an atom's unless the density has a maximum there."], "values": {"mean_charges_e": {"Ag": -0.04, "In": 0.41, "Ga": 0.15}, "charges_of_unlike_sites_e": {"Ag1": -0.01, "Ag2": -0.01, "Ag3": -0.03, "Ag4": -0.02, "Ag5": 0.0, "Ag6": -0.1, "Ag7": -0.06}, "mean_basin_volumes_Å3": {"Ag": 17.6, "In": 18.1, "Ga": 16.4}}, "structure": {"cell": {"a": 9.51, "b": 5.854, "c": 10.068}, "sites": [["Ag", "2a", 0, 0, 0], ["Ag", "2a", 0, 0, 0.5005], ["Ag", "4c", 0.2459, 0, 0.1674], ["Ag", "4c", 0.2506, 0, 0.6687], ["Ag", "4d", 0, 0.249, 0.7501], ["Ag", "4e", 0.5, 0.2487, 0.0841], ["Ag", "8f", 0.2483, 0.248, 0.9182], ["In", "2b", 0.5, 0, 0.3341], ["Ga", "2b", 0.5, 0, 0.8341]], "relaxed_in": "r²SCAN", "starting_structure": "a calculated one from the Alexandria database"}, "ground_state": {"method": "r²SCAN", "program": "our DFT code", "energy_above_hull_meV_per_atom": 18, "magnetic_order": "none"}, "run_times": {"this_property": ["Our DFT code, r²SCAN single point with Bader charges (16 atoms, 864 k-points): 1.7 min on 16 vCPUs (Intel Xeon)."]}}